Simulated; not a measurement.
{"formula": "In8SbAs7", "space_group": "F-43m", "property": "a calculation that gave no result", "of": {"calculation": "the Boltzmann equation for a metal", "settings": {"spin-orbit": false, "functional": "r2SCAN"}}, "method": {"name": "An attempt at harmonic phonons and their coupling to the electrons by linear response in r²SCAN, without spin–orbit coupling, and then at the Boltzmann equation", "program": "dft"}, "caution": "The crystal's structure or ground state is in some doubt; see the notes after the results.", "structure": {"cell": {"a": 12.278}, "sites": [["In", "16e", 0.1295, 0.1295, 0.1295], ["In", "16e", 0.6247, 0.6247, 0.6247], ["Sb", "4a", 0, 0, 0], ["As", "4b", 0.5, 0.5, 0.5], ["As", "24g", 0.5005, 0.25, 0.25]], "relaxed_in": "r²SCAN+rVV10", "starting_structure": "an ordered model of a disordered alloy, made by putting other elements into a structure from the Materials Project or the Crystallography Open Database and relaxing it with the learned potential PET-OMat"}, "ground_state": {"method": "r²SCAN+rVV10", "program": "dft", "energy_above_hull_meV_per_atom": 12, "magnetic_order": "none"}, "notes_on_the_results": {"notes": ["No value is given. The calculation couldn't be completed. There were 2 runs, in which the phonons' mesh, the k-points and the Fermi surface's mesh stood for supercells of the following widths. At 12, 37 and 99 Å, the run couldn't be completed. The run at 17, 35 and 105 Å was the last, and gave no result either. For the linear response, the crystal was first relaxed again in r²SCAN, where its volume is 1.4% larger. The second relaxation and the linear response have no dispersion forces.", "The remaining notes are on the crystal's structure and ground state.", "The ground state's bands, in r²SCAN+rVV10, touch or overlap only slightly, and that functional can close a real gap."]}, "run_times": {"this_calculation": ["r²SCAN single point, 2 runs (16 atoms): 13 s (3×3×3 k-mesh) and 29 s (6×6×6 k-mesh) on 4 vCPUs (AMD EPYC).", "r²SCAN relaxation (16 atoms, 5×5×5 k-mesh, 4 steps): 14 s on 16 vCPUs (AMD EPYC).", "r²SCAN DFPT electron–phonon coupling with its ground state, Boltzmann resistivity and Eliashberg equations, stopped by an error, 2 runs (16 atoms): 74 min (4×4×4 k-mesh, 2×2×2 q-mesh) and 86 min (108 k-points, 4-point q-mesh) on 60 vCPUs (Intel Xeon).", "Together these used 160 vCPU-hours."]}}